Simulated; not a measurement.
{"formula": "Ag3CuF7", "space_group": "Cm", "property": "phonon spectrum", "method": {"name": "harmonic phonons by finite displacements in r²SCAN", "program": "The DFT code for the forces and phonopy 4.13 for the interpolation, with our own scripts for the force constants and sums", "known_error": "In our tests on crystals that r²SCAN makes magnetic metals, the highest optical frequency at Γ, without any longitudinal shift, was typically 4% from the measured one and at worst 19% (12 crystals), but it gave a stable ferromagnet (hcp Co) a large imaginary mode in two programs."}, "notes": ["The force constants are from frozen waves at 6 distinct wavevectors, on a superlattice that is at least 10 Å across. The softest waves were calculated again with more k-points.", "The electrons are smeared by 0.15 eV, which weakens any anomaly that comes from the Fermi surface.", "The sums over the modes are given whether or not the crystal survives to each temperature, and leave out anharmonicity, thermal expansion, the electrons' part and the spins' part.", "The k-points can move a metal's low modes far: in our tests a denser mesh raised one by half in one metal, and made a large imaginary one real in another.", "The spectrum is that of this magnetic state, and weak moments that the real metal lacks could hide an instability.", "An instability that the Fermi surface causes between the calculated wavevectors could be missed, as could a weak one to a uniform strain.", "The Debye temperature is that of a Debye spectrum with the same mean frequency, and can lie far from the usual one, which rests on the sound waves.", "The dispersion's lines are in the reciprocal axes of the conventional cell, and run from Γ up to the wave that doubles the primitive cell. A point with * is interpolated, which is least sure for the lowest branches, and can make a real mode imaginary.", "Wavevectors q are in the reciprocal axes of the conventional cell.", "The remaining notes are on the crystal's structure and ground state.", "Without a U, r²SCAN can turn an insulating oxide or halide with moments into a metal.", "r²SCAN can give a metal moments that are too large, or that the real one lacks, and can choose the wrong order."], "caution": "Some of these results are doubtful; see the notes after them.", "structure": {"cell": {"a": 7.937, "b": 7.114, "c": 6.066, "beta": 119.99}, "sites": [["Ag", "2a", 0, 0, 0], ["Ag", "4b", 0.0065, 0.2937, 0.4832], ["Cu", "2a", 0.4958, 0, 0.9735], ["F", "2a", 0.2978, 0, 0.0714], ["F", "2a", 0.6823, 0, 0.848], ["F", "2a", 0.9871, 0, 0.4017], ["F", "4b", 0.1242, 0.3082, 0.2207], ["F", "4b", 0.374, 0.1997, 0.7319]], "relaxed_in": "r²SCAN", "starting_structure": "a calculated one from the Alexandria database"}, "values": {"has_imaginary_modes": null, "highest_frequency_cm-1": 466, "optical_frequencies_at_gamma_cm-1": [53, 56, 64, 74, 92, 98, 99, 114, 134, 144, 153, 169, 177, 192, 206, 216, 235, 245, 247, 265, 266, 304, 318, 329, 353, 383, 411, 433, 434, 462], "frequencies_at_zone_boundary_cm-1": {"q = (1, 0, 1/2)": [12, 46, 52, 59, 71, 74, 84, 90, 101, 109, 124, 140, 143, 156, 164, 180, 196, 198, 209, 229, 235, 256, 258, 278, 308, 324, 329, 338, 379, 414, 438, 443, 453], "q = (0, 0, 1/2)": [33, 42, 44, 49, 60, 61, 82, 86, 107, 116, 118, 132, 137, 144, 152, 172, 195, 201, 214, 233, 247, 251, 261, 267, 296, 318, 330, 334, 382, 407, 432, 465, 466], "q = (1/2, 1/2, 1/2)": [34, 38, 50, 64, 78, 84, 91, 102, 107, 116, 127, 130, 150, 152, 162, 169, 182, 191, 198, 235, 254, 254, 260, 291, 306, 321, 334, 366, 399, 406, 421, 438, 459], "q = (1/2, 1/2, 0)": [39, 51, 54, 64, 66, 86, 88, 96, 101, 114, 117, 129, 140, 165, 172, 178, 190, 197, 203, 239, 244, 254, 268, 272, 314, 329, 339, 357, 400, 409, 417, 438, 455], "q = (1, 0, 0)": [42, 47, 51, 55, 70, 71, 73, 93, 97, 103, 135, 144, 149, 149, 170, 179, 199, 204, 215, 223, 246, 255, 266, 286, 306, 309, 321, 336, 380, 400, 447, 449, 460]}, "dispersion_cm-1": {"(ζ, 0, 0)": {"ζ = 0": [0, 0, 0, 53, 56, 64, 74, 92, 98, 99, 114, 134, 144, 153, 169, 177, 192, 206, 216, 235, 245, 247, 265, 266, 304, 318, 329, 353, 383, 411, 433, 434, 462], "ζ = 1/2*": [31, 33, 49, 50, 68, 79, 82, 93, 99, 101, 118, 135, 135, 161, 172, 176, 194, 204, 213, 237, 239, 253, 264, 276, 312, 331, 333, 355, 381, 404, 415, 445, 452], "ζ = 1": [42, 47, 51, 55, 70, 71, 73, 93, 97, 103, 135, 144, 149, 149, 170, 179, 199, 204, 215, 223, 246, 255, 266, 286, 306, 309, 321, 336, 380, 400, 447, 449, 460]}, "(0, ζ, 0)": {"ζ = 0": [0, 0, 0, 53, 56, 64, 74, 92, 98, 99, 114, 134, 144, 153, 169, 177, 192, 206, 216, 235, 245, 247, 265, 266, 304, 318, 329, 353, 383, 411, 433, 434, 462], "ζ = 1/2*": [27, 39, 53, 60, 68, 79, 88, 93, 99, 109, 123, 142, 146, 157, 170, 176, 183, 205, 217, 227, 245, 255, 268, 270, 308, 316, 331, 343, 400, 406, 438, 446, 461], "ζ = 1": [42, 47, 51, 55, 70, 71, 73, 93, 97, 103, 135, 144, 149, 149, 170, 179, 199, 204, 215, 223, 246, 255, 266, 286, 306, 309, 321, 336, 380, 400, 447, 449, 460]}, "(0, 0, ζ)": {"ζ = 0": [0, 0, 0, 53, 56, 64, 74, 92, 98, 99, 114, 134, 144, 153, 169, 177, 192, 206, 216, 235, 245, 247, 265, 266, 304, 318, 329, 353, 383, 411, 433, 434, 462], "ζ = 1/4*": [24, 29, 46, 54, 58, 59, 75, 85, 103, 103, 121, 132, 149, 149, 156, 168, 199, 207, 213, 229, 249, 250, 259, 266, 299, 320, 333, 338, 382, 409, 433, 452, 464], "ζ = 1/2": [33, 42, 44, 49, 60, 61, 82, 86, 107, 116, 118, 132, 137, 144, 152, 172, 195, 201, 214, 233, 247, 251, 261, 267, 296, 318, 330, 334, 382, 407, 432, 465, 466]}}, "density_of_states": {"bin_width_cm-1": 25, "percent_of_modes": [1, 7, 8, 9, 7, 7, 8, 6, 4, 6, 7, 2, 5, 5, 1, 3, 4, 5, 4]}, "mean_frequency_cm-1": 210, "mean_frequency_by_element_cm-1": {"Ag": 104, "Cu": 256, "F": 248}, "debye_temperature_of_the_mean_frequency_K": 402, "widest_gap_cm-1": 13, "branch_groups": [{"branches": 28, "range_cm-1": [0, 366], "kinetic_energy_percent": {"F": 61, "Ag": 32}}, {"branches": 5, "range_cm-1": [379, 466], "kinetic_energy_percent": {"F": 81, "Cu": 17}}], "zero_point_energy_meV_per_atom": 39.0, "vibrational_free_energy_meV_per_atom": {"50 K": 38, "100 K": 34, "200 K": 16, "298 K": -12, "600 K": -140, "1000 K": -367}, "vibrational_entropy_J_per_K_mol_atoms": {"50 K": 4.4, "100 K": 11.4, "200 K": 23.2, "298 K": 31.7, "600 K": 48.1, "1000 K": 60.6}, "isochoric_heat_capacity_J_per_K_mol_atoms": {"50 K": 6.9, "100 K": 13.5, "200 K": 20.1, "298 K": 22.4, "600 K": 24.3, "1000 K": 24.7}, "isochoric_specific_heat_at_298_K_J_per_g_K": 0.474, "mean_on_site_force_constant_N_per_m": {"Ag": 104, "Cu": 316, "F": 84}, "rms_displacement_along_one_axis_at_298_K_Å": null, "rms_displacement_along_one_axis_at_0_K_Å": null, "rms_displacement_by_axis_at_298_K_Å": null}, "ground_state": {"method": "r²SCAN", "program": "dft", "energy_above_hull_meV_per_atom": 47, "magnetic_order": "ferromagnetic", "kind_of_order_is_decided_in_this_method": false}, "notes_on_the_results": {"notes": ["The zone's boundary is listed only where a wave doubles the cell. The softest mode there has 64% of its kinetic energy on Ag and 31% on F. F moves furthest.", "A mode at Γ or on the zone's boundary is too soft, beside the calculation's noise, to be sure of its frequency or that it's real, so the displacements are unsettled and may be far off, and the sums at 50 to 200 K are less sure than the rest.", "It's calculated as a metal, without LO–TO splitting, so if the real crystal has a gap, the top of each band of modes may be too low.", "The forces are those of its calculated ferromagnetic order at 0 K.", "The remaining notes are on the crystal's structure and ground state.", "Started from a learned potential's guess instead, DFT relaxes the crystal into another form, with space group Cm and 13.21 Å³ per atom, which is 6 meV per atom lower, and which the energy above the hull doesn't count."]}, "run_times": {"this_property": ["r²SCAN single point, 234 runs (spin-polarised): from 22 s (11 atoms, 384 k-points) to 3.8 min (22 atoms, 480 k-points) on 16 vCPUs, summing to 6.6 h.", "phonopy, phonon spectrum and thermal properties from given force constants (11 atoms): 2 s on 4 vCPUs (Intel Xeon).", "phonopy, phonon density of states from given force constants (11 atoms): 2 s on 4 vCPUs (Intel Xeon).", "phonopy, phonon dispersion from given force constants (11 atoms): 1 s on 4 vCPUs (Intel Xeon).", "Together these used 105 vCPU-hours."]}}